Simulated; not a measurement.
{"formula": "NiNb2Te2O10", "space_group": "P-1", "property": "magnetic ordering temperature, exchange couplings and magnons", "method": {"name": "r²SCAN+U (U = 2.4 eV on Ni) fit to collinear orders' energies, with a classical Monte Carlo", "program": "The DFT code and UppASD 6.0.2", "known_error": "On oxides and fluorides with a U it was mostly too low, and came within a quarter of the measured ordering temperature for 7 of 9 in our first test but only 1 of 11 in a second, where it gave 0.1 to 2 times the measured one, and it was far too high for a ferromagnetic iodide."}, "notes": ["The couplings are from the energies of collinear orders, with the relaxed crystal held. 14 runs were made, in cells of up to 30 atoms. The k-meshes have 24 to 36 points.", "They are fitted to E = −Σ J e·e over pairs of unit vectors, so a positive J favours parallel spins. There are 7 couplings, out to 8.8 Å, which take in those of longer bonds. They have as many terms as there are energies, so nothing tests the fit.", "The magnons are from linear spin-wave theory without anisotropy.", "The Curie–Weiss temperature is much rougher than an ordering temperature, and can have the wrong sign where couplings compete.", "A coupling's neighbours are the number of such pairs that an atom of its first site has, on average.", "With the same couplings, quantum spins S would have mean-field and Curie–Weiss temperatures (S + 1)/S times as large as these classical ones.", "With a U the couplings and magnons may still be too strong. Classical spins order too low, which can hide that in the temperature.", "The values leave out spin–orbit coupling.", "The remaining notes are on the crystal's structure and ground state.", "In our tests on oxides of divalent Mn or Ni, the gap in r²SCAN with a U was mostly too narrow, by up to 1.8 eV.", "r²SCAN+U can choose the wrong magnetic order, or give one to a crystal that really has none."], "caution": "The crystal's structure or ground state is in some doubt; see the notes after the results.", "structure": {"cell": {"a": 4.976, "b": 6.581, "c": 6.621, "alpha": 83.35, "beta": 71.04, "gamma": 68.72}, "sites": [["Ni", "1a", 0, 0, 0], ["Nb", "2i", 0.3535, 0.3814, 0.8713], ["Te", "2i", 0.2761, 0.2078, 0.4044], ["O", "2i", 0.019, 0.2995, 0.0345], ["O", "2i", 0.28, 0.4006, 0.5975], ["O", "2i", 0.3072, 0.9693, 0.6722], ["O", "2i", 0.3259, 0.8681, 0.1547], ["O", "2i", 0.3967, 0.4153, 0.1794]], "relaxed_in": "r²SCAN+U (U = 2.4 eV on Ni)", "starting_structure": "a calculated one from the Open Quantum Materials Database"}, "values": {"neel_temperature_K": 12, "mean_field_temperature_K": 18, "curie_weiss_temperature_K": -14, "model_keeps_the_order": true, "magnon_bandwidth_meV": 5.0, "fastest_magnon_speed_km_per_s": 3.2, "slowest_magnon_speed_km_per_s": 1.2, "mean_spins_with_what_they_induce_μB": {"Ni": 2.0}, "chief_couplings": [{"pair": "Ni–Ni", "distance_Å": 4.98, "neighbours": 2, "spins": "parallel", "J_meV": 0.24}, {"pair": "Ni–Ni", "distance_Å": 6.58, "neighbours": 2, "spins": "opposed", "J_meV": -0.77}, {"pair": "Ni–Ni", "distance_Å": 6.62, "neighbours": 2, "spins": "opposed", "J_meV": 0.0}, {"pair": "Ni–Ni", "distance_Å": 6.66, "neighbours": 2, "spins": "opposed", "J_meV": -0.22}, {"pair": "Ni–Ni", "distance_Å": 6.87, "neighbours": 2, "spins": "opposed", "J_meV": -1.06}, {"pair": "Ni–Ni", "distance_Å": 8.77, "neighbours": 2, "spins": "parallel", "J_meV": -0.02}, {"pair": "Ni–Ni", "distance_Å": 8.77, "neighbours": 2, "spins": "parallel", "J_meV": 0.0}]}, "ground_state": {"method": "r²SCAN+U", "program": "dft", "energy_above_hull_meV_per_atom": 10, "magnetic_order": "antiferromagnetic"}, "notes_on_the_results": {"notes": ["All of one atom's couplings add up to: Ni +4.52 meV. In such a sum each counts as positive where it favours this order. In the model, parallel spins lie 4.1 meV per spin above this order, with the structure held.", "In the model this order is stable against every small turn, so no spiral, canting or other order lies lower.", "The remaining notes are on the crystal's structure and ground state.", "In rougher runs, whose k-points may differ, another magnetic order lies only 1.9 meV per Ni above the one that is given, and has a gap in r²SCAN+U that is about 0.3 eV narrower."]}, "run_times": {"this_property": ["r²SCAN+U single point, 14 runs (30 atoms, spin-polarised): from 7 s (24 k-points) to 30 s (36 k-points) on 16 vCPUs, summing to 4.5 min.", "UppASD, classical Heisenberg Monte Carlo temperature scan with the model's ground state and spin waves (2 spins and 14 couplings per cell, supercells of some thousands of spins): 17 s on 16 vCPUs (AMD EPYC).", "Together these used 76 vCPU-minutes."]}}